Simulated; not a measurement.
{"material": "amorphous Ti₀.₇Al₀.₃O₁.₈₅ on SiGe₃", "family": "amorphous insulators on silicon, germanium and other cubic channels", "design": {"channel": "SiGe3", "host": "Ti", "guest": "Al", "share": 0.3, "nitrogen": 0}, "what": "one periodic stack of amorphous Ti₀.₇Al₀.₃O₁.₈₅ and SiGe₃(001), with two interfaces", "formula": "Al14Ti32Ge64O101Si24", "method": "A stack is periodic, with two abrupt interfaces on SiGe₃(001), and has no native oxide, interlayer, hydrogen or fixed charge. The insulator has just enough extra anions to take the electrons of the faces' cut bonds. The channel is an unstrained, ordered cell of eight atoms, and not a random alloy. The insulator was melted and quenched between the faces by the learned potential PET-MAD, with every mass set to 25 u, under restraints that keep the channel whole, its back bonds free of anions, the anions apart and the film unpolarised. Then r²SCAN relaxed it for up to about eight steps at one k-point, with the channel's inner planes held, and lined up the two sides by the potentials at their atoms. The insulator's edges are medians over 6 cells of the glass alone, which PET-MAD quenched and r²SCAN relaxed. They are from PBE0 with 1/ε∞ of exact exchange, in one snapshot of PET-MAD's zero-point and 300 K vibrations. The channel's edges are HSE06's at r²SCAN's lattice, with the valence edge raised as spin–orbit coupling raises r²SCAN's. The code is our DFT code, but for the channel's lattice and spin–orbit shift and the glass's ε∞, which are VASP's.", "check_against_measurements": {"summary": "This method failed its check, against internal photoemission from one group on 12 channels and photoemission from seven groups on silicon. Between channels, a change in the insulator's conduction edge over the channel's valence edge was 0.68 eV off (root mean square), where 0.5 was allowed and predicting no change gives 0.70. A change of insulator was 0.69 eV off for electrons, against 0.64, and 0.87 for holes, against 0.92. Without silica, both were about twice as far off as predicting no change. Against internal photoemission, the conduction edges of insulators other than silica lay 0.5 eV too low on silicon, on average, and 0.5 eV too high on germanium. Barriers for holes were 0.7 eV too high on average, and Al₂O₃'s and HfO₂'s on silicon 0.9 to 2.3 eV too high. Nine of the alloy channels weren't compared, SiGe among them. The channel's gap, which the barrier for electrons subtracts, is unchecked, as are the density, the permittivity and the bonds.", "properties": {}}, "caveats": ["The potential feels no long-range field, and it sets where the ions near the interface end up, and so the interface's dipole. Melting eight pairs again in r²SCAN moved their mean barriers by up to 0.7 eV, and the standard errors leave that out.", "A stack has a gap if r²SCAN gives it over 0.3 eV at its one k-point. The others are averaged in, and the mean is unsound if they are the majority.", "By our own rule, a cell is partly crystallised if its cations' strongest Bragg peak is over half a perfect crystal's. Glassy ones have 0.15 to 0.4 of it, and some lie between.", "The hybrid's gaps of these glasses can miss those of real films by about 2 eV either way. Silica's is 9.9 eV against a measured 8.9 (Afanas'ev and Stesmans, 2000)."], "this_stack": {"electron_barrier_ev": 1.334, "hole_barrier_ev": 3.14, "r2scan_gap_at_one_k_point_ev": 1.085}, "mean_of_all_stacks": {"electron_barrier_ev": 0.985, "hole_barrier_ev": 3.488, "percent_with_a_gap": 90.0}, "partly_crystallised": false, "strongest_bragg_peak_of_the_cations": 0.213, "mean_atom_of_the_channel_faces": {"bonds_to_insulator_anions": 2.0, "bonds_to_insulator_cations": 0.062, "bonds_along_the_face": 0.0, "share_with_under_four_bonds": 0.0}, "largest_force_left_ev_angstrom": 0.209, "quench_ps": 13.8, "structure_from_learned_potential": {"lattice_angstrom": [[11.229, 0.0, 0.0], [0.0, 11.229, 0.0], [0.0, 0.0, 31.841]], "sites_fractional": [["Ge", 0.9824, 0.997, 0.4383], ["Ge", 0.2859, 0.2733, 0.4416], ["Ge", 0.9983, 0.4507, 0.4556], ["Ge", 0.2684, 0.7802, 0.4391], ["Ge", 0.4817, 0.9791, 0.4348], ["Ge", 0.7512, 0.2754, 0.4411], ["Ge", 0.4878, 0.4971, 0.4397], ["Ge", 0.7777, 0.7858, 0.4408], ["Ge", 0.3732, 0.125, 0.394], ["Ge", 0.3696, 0.6305, 0.396], ["Ge", 0.8623, 0.1301, 0.3965], ["Ge", 0.8883, 0.6196, 0.4055], ["Si", 0.1322, 0.3733, 0.3996], ["Si", 0.1281, 0.888, 0.3958], ["Si", 0.6239, 0.3865, 0.3948], ["Si", 0.631, 0.8765, 0.3939], ["Si", 0.2483, 0.0036, 0.3517], ["Si", 0.2465, 0.5003, 0.3544], ["Si", 0.7476, 0.0023, 0.3519], ["Si", 0.7561, 0.5067, 0.3553], ["Ge", 0.002, 0.2519, 0.3549], ["Ge", 0.0031, 0.7505, 0.356], ["Ge", 0.5038, 0.2534, 0.353], ["Ge", 0.5033, 0.7495, 0.3528], ["Ge", 0.1264, 0.1236, 0.3086], ["Ge", 0.3736, 0.3764, 0.3086], ["Ge", 0.1264, 0.6236, 0.3086], ["Ge", 0.3736, 0.8764, 0.3086], ["Ge", 0.6264, 0.1236, 0.3086], ["Ge", 0.8736, 0.3764, 0.3086], ["Ge", 0.6264, 0.6236, 0.3086], ["Ge", 0.8736, 0.8764, 0.3086], ["Ge", 0.0014, 0.9986, 0.2635], ["Ge", 0.2486, 0.2514, 0.2635], ["Ge", 0.0014, 0.4986, 0.2635], ["Ge", 0.2486, 0.7514, 0.2635], ["Ge", 0.5014, 0.9986, 0.2635], ["Ge", 0.7486, 0.2514, 0.2635], ["Ge", 0.5014, 0.4986, 0.2635], ["Ge", 0.7486, 0.7514, 0.2635], ["Ge", 0.3736, 0.1236, 0.2194], ["Ge", 0.3736, 0.6236, 0.2194], ["Ge", 0.8736, 0.1236, 0.2194], ["Ge", 0.8736, 0.6236, 0.2194], ["Si", 0.1264, 0.3764, 0.2194], ["Si", 0.1264, 0.8764, 0.2194], ["Si", 0.6264, 0.3764, 0.2194], ["Si", 0.6264, 0.8764, 0.2194], ["Si", 0.2486, 0.9986, 0.1763], ["Si", 0.2486, 0.4986, 0.1763], ["Si", 0.7486, 0.9986, 0.1763], ["Si", 0.7486, 0.4986, 0.1763], ["Ge", 0.0014, 0.2514, 0.1763], ["Ge", 0.0014, 0.7514, 0.1763], ["Ge", 0.5014, 0.2514, 0.1763], ["Ge", 0.5014, 0.7514, 0.1763], ["Ge", 0.1264, 0.1236, 0.1322], ["Ge", 0.3736, 0.3764, 0.1322], ["Ge", 0.1264, 0.6236, 0.1322], ["Ge", 0.3736, 0.8764, 0.1322], ["Ge", 0.6264, 0.1236, 0.1322], ["Ge", 0.8736, 0.3764, 0.1322], ["Ge", 0.6264, 0.6236, 0.1322], ["Ge", 0.8736, 0.8764, 0.1322], ["Ge", 0.005, 0.999, 0.0884], ["Ge", 0.251, 0.2499, 0.0857], ["Ge", 0.007, 0.4972, 0.0877], ["Ge", 0.2508, 0.747, 0.0868], ["Ge", 0.4972, 0.0064, 0.0868], ["Ge", 0.7434, 0.2548, 0.0861], ["Ge", 0.504, 0.5003, 0.0847], ["Ge", 0.7447, 0.751, 0.0881], ["Ge", 0.3702, 0.1234, 0.0391], ["Ge", 0.3746, 0.6237, 0.0403], ["Ge", 0.87, 0.1192, 0.0467], ["Ge", 0.8753, 0.6225, 0.048], ["Si", 0.1409, 0.3864, 0.0421], ["Si", 0.1337, 0.8801, 0.0454], ["Si", 0.6289, 0.381, 0.038], ["Si", 0.6224, 0.8813, 0.046], ["Si", 0.2598, 0.9805, 0.9972], ["Si", 0.2801, 0.4851, 0.9933], ["Si", 0.7715, 0.9711, 0.0056], ["Si", 0.776, 0.4962, 0.0006], ["Ge", 0.9899, 0.2658, 0.0093], ["Ge", 0.9864, 0.7678, 0.0079], ["Ge", 0.4826, 0.2668, 0.9942], ["Ge", 0.4763, 0.7838, 0.0008], ["O", 0.6945, 0.1172, 0.7941], ["Ti", 0.5202, 0.4288, 0.5843], ["Al", 0.5026, 0.8301, 0.7641], ["O", 0.5176, 0.2811, 0.787], ["Al", 0.5081, 0.9602, 0.5687], ["O", 0.102, 0.0003, 0.6234], ["O", 0.31, 0.2945, 0.8333], ["O", 0.1894, 0.5519, 0.7902], ["Ti", 0.9621, 0.3156, 0.7919], ["O", 0.6591, 0.285, 0.5957], ["O", 0.55, 0.747, 0.8691], ["O", 0.0251, 0.8186, 0.6723], ["O", 0.6507, 0.5158, 0.8049], ["O", 0.4153, 0.4538, 0.7501], ["Ti", 0.8146, 0.1294, 0.8276], ["O", 0.4273, 0.2753, 0.689], ["O", 0.3741, 0.381, 0.9806], ["O", 0.213, 0.5547, 0.5513], ["Ti", 0.4507, 0.1454, 0.6573], ["O", 0.1931, 0.7048, 0.4781], ["O", 0.5576, 0.0769, 0.4689], ["O", 0.5501, 0.9356, 0.8037], ["Ti", 0.6856, 0.1293, 0.6083], ["O", 0.1285, 0.9257, 0.7431], ["O", 0.7514, 0.6228, 0.733], ["O", 0.9861, 0.0888, 0.6898], ["O", 0.8687, 0.8692, 0.9947], ["O", 0.1345, 0.1472, 0.8799], ["Al", 0.9299, 0.3659, 0.935], ["O", 0.1421, 0.8124, 0.556], ["Al", 0.98, 0.4269, 0.6382], ["O", 0.9916, 0.2991, 0.7341], ["O", 0.5939, 0.3234, 0.8713], ["O", 0.9548, 0.1534, 0.7988], ["O", 0.214, 0.0665, 0.7986], ["O", 0.7967, 0.3674, 0.9107], ["O", 0.8808, 0.3901, 0.9894], ["Ti", 0.2067, 0.9367, 0.5806], ["Ti", 0.0901, 0.4354, 0.5554], ["Ti", 0.4501, 0.7301, 0.6], ["O", 0.048, 0.2762, 0.6492], ["O", 0.3663, 0.8901, 0.5915], ["Ti", 0.2987, 0.0182, 0.7413], ["O", 0.5923, 0.4652, 0.6353], ["Ti", 0.5574, 0.5251, 0.7473], ["O", 0.3599, 0.8764, 0.7507], ["O", 0.0056, 0.5855, 0.524], ["Ti", 0.3896, 0.2925, 0.744], ["O", 0.5074, 0.5904, 0.5694], ["O", 0.2089, 0.0824, 0.6948], ["O", 0.5124, 0.6824, 0.7852], ["O", 0.1018, 0.3363, 0.8211], ["O", 0.321, 0.6626, 0.6215], ["Al", 0.1363, 0.6785, 0.5273], ["O", 0.4156, 0.007, 0.6853], ["Ti", 0.993, 0.1313, 0.6208], ["Ti", 0.338, 0.2051, 0.5549], ["O", 0.5426, 0.5675, 0.4848], ["O", 0.604, 0.9824, 0.8911], ["O", 0.6363, 0.5535, 0.8854], ["O", 0.6472, 0.0606, 0.555], ["O", 0.6207, 0.1824, 0.6631], ["O", 0.3622, 0.8861, 0.9821], ["Ti", 0.5379, 0.6022, 0.8371], ["Ti", 0.1168, 0.6729, 0.8241], ["O", 0.0392, 0.712, 0.9606], ["O", 0.5357, 0.6149, 0.704], ["Ti", 0.0978, 0.1846, 0.5195], ["Al", 0.2636, 0.5288, 0.6046], ["O", 0.5603, 0.0048, 0.6234], ["O", 0.7981, 0.9575, 0.8487], ["O", 0.2285, 0.2737, 0.7385], ["O", 0.6936, 0.7629, 0.486], ["Ti", 0.6706, 0.3473, 0.66], ["O", 0.2274, 0.5575, 0.9546], ["O", 0.6979, 0.2515, 0.4925], ["O", 0.5519, 0.7352, 0.9556], ["O", 0.3632, 0.1698, 0.6105], ["O", 0.7219, 0.0267, 0.9628], ["O", 0.4857, 0.1458, 0.8503], ["O", 0.177, 0.0441, 0.9632], ["O", 0.5924, 0.851, 0.7172], ["Ti", 0.7941, 0.9863, 0.9111], ["Ti", 0.906, 0.8096, 0.8455], ["O", 0.0312, 0.0899, 0.4802], ["Ti", 0.5775, 0.165, 0.5162], ["O", 0.5406, 0.7711, 0.645], ["O", 0.6703, 0.4115, 0.7165], ["Ti", 0.0995, 0.2223, 0.7033], ["O", 0.2528, 0.2109, 0.4909], ["O", 0.8547, 0.392, 0.4496], ["O", 0.8464, 0.5388, 0.8472], ["Ti", 0.923, 0.708, 0.6524], ["O", 0.1912, 0.3042, 0.5598], ["O", 0.9976, 0.1728, 0.5667], ["O", 0.01, 0.2363, 0.9524], ["O", 0.376, 0.4186, 0.6034], ["O", 0.2028, 0.0694, 0.5485], ["Al", 0.5365, 0.1145, 0.797], ["O", 0.9474, 0.0089, 0.9199], ["O", 0.8226, 0.307, 0.8274], ["O", 0.7507, 0.7539, 0.8199], ["O", 0.9337, 0.4408, 0.5833], ["O", 0.8302, 0.3766, 0.6618], ["Ti", 0.8142, 0.6077, 0.7989], ["O", 0.8353, 0.0956, 0.622], ["Ti", 0.242, 0.4568, 0.8294], ["O", 0.7576, 0.1441, 0.8873], ["O", 0.0155, 0.4841, 0.9215], ["O", 0.0004, 0.92, 0.8258], ["Al", 0.1329, 0.9311, 0.7985], ["O", 0.7415, 0.5805, 0.9616], ["Ti", 0.7354, 0.4159, 0.8634], ["O", 0.5463, 0.8095, 0.554], ["O", 0.525, 0.2036, 0.9457], ["Al", 0.8852, 0.5809, 0.5609], ["O", 0.4773, 0.2943, 0.5406], ["Al", 0.1868, 0.1926, 0.8325], ["O", 0.9473, 0.5512, 0.6764], ["O", 0.2029, 0.7988, 0.8164], ["Ti", 0.0823, 0.9622, 0.6891], ["O", 0.3938, 0.3796, 0.4578], ["O", 0.0461, 0.359, 0.5016], ["Al", 0.6498, 0.7158, 0.6926], ["Ti", 0.5883, 0.1562, 0.8954], ["O", 0.9621, 0.6987, 0.8002], ["O", 0.3817, 0.8774, 0.4607], ["Ti", 0.6664, 0.6823, 0.9208], ["O", 0.0271, 0.7207, 0.8759], ["Al", 0.5295, 0.9108, 0.6694], ["O", 0.7742, 0.7488, 0.6631], ["O", 0.8883, 0.4692, 0.7678], ["O", 0.4327, 0.0733, 0.5387], ["Ti", 0.6155, 0.6685, 0.5232], ["Al", 0.0756, 0.1004, 0.9256], ["O", 0.1893, 0.5651, 0.8679], ["O", 0.8869, 0.888, 0.4606], ["Ti", 0.6366, 0.8757, 0.8489], ["O", 0.7391, 0.5896, 0.5446], ["O", 0.1243, 0.4759, 0.6188], ["O", 0.4212, 0.1135, 0.7581], ["O", 0.4198, 0.4852, 0.8402], ["Ti", 0.8279, 0.4852, 0.7154], ["Ti", 0.098, 0.614, 0.92], ["O", 0.9278, 0.687, 0.5976], ["O", 0.7723, 0.8047, 0.904], ["Al", 0.467, 0.3176, 0.8376]]}, "structure_after_r2scan": {"lattice_angstrom": [[11.229, 0.0, 0.0], [0.0, 11.229, 0.0], [0.0, 0.0, 31.841]], "sites_fractional": [["Ge", 0.9823, 0.9848, 0.4343], ["Ge", 0.2822, 0.2698, 0.4437], ["Ge", 0.9756, 0.4948, 0.45], ["Ge", 0.2681, 0.7697, 0.4368], ["Ge", 0.4754, 0.9751, 0.4339], ["Ge", 0.763, 0.2813, 0.4438], ["Ge", 0.4849, 0.4889, 0.4373], ["Ge", 0.7699, 0.7834, 0.4379], ["Ge", 0.3685, 0.1254, 0.3946], ["Ge", 0.3729, 0.6262, 0.3941], ["Ge", 0.8663, 0.1326, 0.3979], ["Ge", 0.875, 0.6277, 0.3993], ["Si", 0.1268, 0.3822, 0.4057], ["Si", 0.129, 0.8804, 0.3943], ["Si", 0.6276, 0.3805, 0.3964], ["Si", 0.6262, 0.8783, 0.3934], ["Si", 0.2476, 0.0017, 0.3512], ["Si", 0.2441, 0.4981, 0.3546], ["Si", 0.748, 0.0047, 0.3524], ["Si", 0.7515, 0.502, 0.3536], ["Ge", 0.0044, 0.2565, 0.3562], ["Ge", 0.0033, 0.7502, 0.3533], ["Ge", 0.504, 0.2512, 0.3532], ["Ge", 0.5037, 0.7496, 0.3515], ["Ge", 0.1264, 0.1236, 0.3086], ["Ge", 0.3736, 0.3764, 0.3086], ["Ge", 0.1264, 0.6236, 0.3086], ["Ge", 0.3736, 0.8764, 0.3086], ["Ge", 0.6264, 0.1236, 0.3086], ["Ge", 0.8736, 0.3764, 0.3086], ["Ge", 0.6264, 0.6236, 0.3086], ["Ge", 0.8736, 0.8764, 0.3086], ["Ge", 0.0014, 0.9986, 0.2635], ["Ge", 0.2486, 0.2514, 0.2635], ["Ge", 0.0014, 0.4986, 0.2635], ["Ge", 0.2486, 0.7514, 0.2635], ["Ge", 0.5014, 0.9986, 0.2635], ["Ge", 0.7486, 0.2514, 0.2635], ["Ge", 0.5014, 0.4986, 0.2635], ["Ge", 0.7486, 0.7514, 0.2635], ["Ge", 0.3736, 0.1236, 0.2194], ["Ge", 0.3736, 0.6236, 0.2194], ["Ge", 0.8736, 0.1236, 0.2194], ["Ge", 0.8736, 0.6236, 0.2194], ["Si", 0.1264, 0.3764, 0.2194], ["Si", 0.1264, 0.8764, 0.2194], ["Si", 0.6264, 0.3764, 0.2194], ["Si", 0.6264, 0.8764, 0.2194], ["Si", 0.2486, 0.9986, 0.1763], ["Si", 0.2486, 0.4986, 0.1763], ["Si", 0.7486, 0.9986, 0.1763], ["Si", 0.7486, 0.4986, 0.1763], ["Ge", 0.0014, 0.2514, 0.1763], ["Ge", 0.0014, 0.7514, 0.1763], ["Ge", 0.5014, 0.2514, 0.1763], ["Ge", 0.5014, 0.7514, 0.1763], ["Ge", 0.1264, 0.1236, 0.1322], ["Ge", 0.3736, 0.3764, 0.1322], ["Ge", 0.1264, 0.6236, 0.1322], ["Ge", 0.3736, 0.8764, 0.1322], ["Ge", 0.6264, 0.1236, 0.1322], ["Ge", 0.8736, 0.3764, 0.1322], ["Ge", 0.6264, 0.6236, 0.1322], ["Ge", 0.8736, 0.8764, 0.1322], ["Ge", 0.0042, 0.9979, 0.0882], ["Ge", 0.2509, 0.2484, 0.0856], ["Ge", 0.0054, 0.4971, 0.0873], ["Ge", 0.2503, 0.7457, 0.0868], ["Ge", 0.4979, 0.0039, 0.0863], ["Ge", 0.7442, 0.2524, 0.0859], ["Ge", 0.5027, 0.499, 0.0847], ["Ge", 0.7459, 0.7487, 0.0875], ["Ge", 0.3665, 0.1177, 0.0382], ["Ge", 0.3701, 0.6188, 0.0394], ["Ge", 0.8659, 0.1126, 0.045], ["Ge", 0.8726, 0.6181, 0.0452], ["Si", 0.1365, 0.3815, 0.0412], ["Si", 0.1295, 0.8745, 0.0449], ["Si", 0.6238, 0.3741, 0.0378], ["Si", 0.6201, 0.8751, 0.0445], ["Si", 0.2554, 0.9728, 0.9967], ["Si", 0.2757, 0.4766, 0.9927], ["Si", 0.7685, 0.9637, 0.0036], ["Si", 0.7698, 0.4854, 0.0], ["Ge", 0.9868, 0.2577, 0.0087], ["Ge", 0.9857, 0.7631, 0.0055], ["Ge", 0.4786, 0.2592, 0.9933], ["Ge", 0.4733, 0.7763, 0.9994], ["O", 0.6877, 0.0881, 0.79], ["Ti", 0.5038, 0.4122, 0.5788], ["Al", 0.5039, 0.8012, 0.7615], ["O", 0.5148, 0.2553, 0.7842], ["Al", 0.516, 0.935, 0.5668], ["O", 0.1096, 0.9635, 0.6213], ["O", 0.3044, 0.269, 0.8268], ["O", 0.1836, 0.5264, 0.7878], ["Ti", 0.9538, 0.2865, 0.7885], ["O", 0.7115, 0.234, 0.5973], ["O", 0.5434, 0.7206, 0.8663], ["O", 0.0131, 0.7856, 0.667], ["O", 0.6478, 0.4883, 0.8012], ["O", 0.4106, 0.4259, 0.7466], ["Ti", 0.8042, 0.1041, 0.8248], ["O", 0.4343, 0.2434, 0.689], ["O", 0.3712, 0.3745, 0.9794], ["O", 0.1895, 0.5227, 0.5478], ["Ti", 0.4606, 0.1163, 0.6567], ["O", 0.1933, 0.6792, 0.4729], ["O", 0.563, 0.065, 0.4678], ["O", 0.5466, 0.9082, 0.8013], ["Ti", 0.7029, 0.0806, 0.6084], ["O", 0.1292, 0.8888, 0.7401], ["O", 0.7509, 0.5983, 0.7292], ["O", 0.9859, 0.0496, 0.6885], ["O", 0.8679, 0.865, 0.9914], ["O", 0.1318, 0.1309, 0.8782], ["Al", 0.9233, 0.3551, 0.9348], ["O", 0.1404, 0.7812, 0.5499], ["Al", 0.9797, 0.3951, 0.6348], ["O", 0.9854, 0.262, 0.7316], ["O", 0.5875, 0.3001, 0.8684], ["O", 0.9471, 0.1251, 0.7979], ["O", 0.2032, 0.0402, 0.7955], ["O", 0.7967, 0.3417, 0.907], ["O", 0.8724, 0.378, 0.9884], ["Ti", 0.2085, 0.9005, 0.5772], ["Ti", 0.0967, 0.3805, 0.5543], ["Ti", 0.4445, 0.7077, 0.5959], ["O", 0.0431, 0.2376, 0.6462], ["O", 0.3698, 0.8672, 0.5872], ["Ti", 0.2965, 0.9861, 0.7383], ["O", 0.5909, 0.4136, 0.6268], ["Ti", 0.5556, 0.4906, 0.7432], ["O", 0.3609, 0.8457, 0.7477], ["O", 0.9898, 0.5626, 0.5057], ["Ti", 0.3833, 0.2641, 0.7424], ["O", 0.5012, 0.5724, 0.5656], ["O", 0.2068, 0.047, 0.6919], ["O", 0.5115, 0.6534, 0.7812], ["O", 0.0945, 0.31, 0.8172], ["O", 0.3041, 0.6512, 0.6135], ["Al", 0.1275, 0.6489, 0.5205], ["O", 0.4192, 0.9784, 0.6842], ["Ti", 0.997, 0.089, 0.6178], ["Ti", 0.3461, 0.1719, 0.553], ["O", 0.5386, 0.5619, 0.4822], ["O", 0.5939, 0.9602, 0.8891], ["O", 0.6352, 0.5303, 0.8813], ["O", 0.6555, 0.0291, 0.5535], ["O", 0.6298, 0.146, 0.6618], ["O", 0.3593, 0.8798, 0.9812], ["Ti", 0.5349, 0.5759, 0.8337], ["Ti", 0.11, 0.6468, 0.8222], ["O", 0.0422, 0.7135, 0.9573], ["O", 0.5376, 0.577, 0.6988], ["Ti", 0.1058, 0.1494, 0.5182], ["Al", 0.247, 0.5136, 0.602], ["O", 0.5642, 0.9685, 0.622], ["O", 0.7895, 0.9326, 0.8474], ["O", 0.2233, 0.2439, 0.7331], ["O", 0.7041, 0.7443, 0.4856], ["Ti", 0.6808, 0.3065, 0.6535], ["O", 0.2227, 0.5462, 0.9531], ["O", 0.7064, 0.236, 0.493], ["O", 0.542, 0.7202, 0.9532], ["O", 0.3824, 0.146, 0.6088], ["O", 0.7154, 0.0139, 0.9601], ["O", 0.4787, 0.1231, 0.8482], ["O", 0.1722, 0.0329, 0.9618], ["O", 0.594, 0.8164, 0.7141], ["Ti", 0.7892, 0.9664, 0.9097], ["Ti", 0.8983, 0.785, 0.8418], ["O", 0.0464, 0.0575, 0.4778], ["Ti", 0.5914, 0.1429, 0.5161], ["O", 0.5295, 0.7383, 0.6429], ["O", 0.6728, 0.3832, 0.711], ["Ti", 0.0943, 0.1859, 0.7006], ["O", 0.2658, 0.192, 0.492], ["O", 0.8558, 0.3995, 0.4616], ["O", 0.8459, 0.5075, 0.8427], ["Ti", 0.9179, 0.6742, 0.6432], ["O", 0.1985, 0.2591, 0.5652], ["O", 0.0006, 0.1281, 0.5644], ["O", 0.0078, 0.2273, 0.9515], ["O", 0.3633, 0.4085, 0.5998], ["O", 0.2171, 0.0349, 0.5471], ["Al", 0.5303, 0.0888, 0.7951], ["O", 0.9412, 0.9995, 0.9171], ["O", 0.8108, 0.2798, 0.8227], ["O", 0.7472, 0.7262, 0.8178], ["O", 0.9393, 0.4075, 0.5777], ["O", 0.8376, 0.3465, 0.6595], ["Ti", 0.811, 0.5799, 0.7952], ["O", 0.8479, 0.0268, 0.621], ["Ti", 0.2344, 0.4315, 0.827], ["O", 0.7463, 0.1214, 0.884], ["O", 0.0018, 0.4805, 0.924], ["O", 0.989, 0.8943, 0.8197], ["Al", 0.1259, 0.9035, 0.7954], ["O", 0.7325, 0.5608, 0.959], ["Ti", 0.7311, 0.3907, 0.8605], ["O", 0.5509, 0.7856, 0.5523], ["O", 0.5174, 0.1915, 0.9444], ["Al", 0.8853, 0.5411, 0.552], ["O", 0.4878, 0.2702, 0.5415], ["Al", 0.1802, 0.1675, 0.8292], ["O", 0.9432, 0.5255, 0.6707], ["O", 0.1958, 0.7732, 0.8149], ["Ti", 0.0813, 0.9234, 0.6862], ["O", 0.3915, 0.3758, 0.4588], ["O", 0.0561, 0.3064, 0.506], ["Al", 0.6505, 0.6812, 0.6893], ["Ti", 0.5796, 0.1357, 0.8942], ["O", 0.9576, 0.6706, 0.7968], ["O", 0.3778, 0.8697, 0.4595], ["Ti", 0.6552, 0.6617, 0.9187], ["O", 0.0181, 0.7, 0.8728], ["Al", 0.5264, 0.8771, 0.6673], ["O", 0.7652, 0.7021, 0.6534], ["O", 0.8844, 0.4409, 0.7635], ["O", 0.4438, 0.0479, 0.5363], ["Ti", 0.6204, 0.6499, 0.5207], ["Al", 0.0709, 0.0903, 0.9245], ["O", 0.1777, 0.5377, 0.8659], ["O", 0.8859, 0.8774, 0.4568], ["Ti", 0.6289, 0.853, 0.8482], ["O", 0.7359, 0.5555, 0.5413], ["O", 0.1238, 0.4421, 0.6203], ["O", 0.4124, 0.0862, 0.7577], ["O", 0.4142, 0.4596, 0.837], ["Ti", 0.8257, 0.4587, 0.7108], ["Ti", 0.0933, 0.603, 0.9193], ["O", 0.938, 0.6466, 0.5881], ["O", 0.76, 0.7831, 0.9032], ["Al", 0.461, 0.2932, 0.8345]]}, "definitions": "The barrier for holes is the channel's valence edge less the insulator's, and that for electrons is the insulator's conduction edge less the channel's. By our own rule, the glass's valence edge passes over one filled level for every 20 anions, which in oxides usually puts it 0.2 to 0.7 eV under the highest, and with nitrogen can put it further. Its conduction edge passes over up to as many empty levels that are spread over fewer than ten atoms.", "run_times": ["r²SCAN and HSE06 on the channel's crystal in our DFT code (8 atoms): 227 s on 16 vCPUs (AMD EPYC).", "melt, quench and vibrations of the glass with PET-MAD, 6 runs (114 atoms): 1,011 to 3,259 s each on 4 vCPUs (AMD EPYC, Intel Xeon).", "r²SCAN relaxation of the glass in our DFT code, 6 runs (114 atoms): 155 to 1,145 s each on 16 vCPUs (AMD EPYC, Intel Xeon).", "levels of the glass in our DFT code, once with HSE06 and twice with dielectric-dependent PBE0, 6 runs (114 atoms): 428 to 789 s each on 16 vCPUs (AMD EPYC, Intel Xeon).", "melt and quench of the insulator on the channel with PET-MAD, 10 runs (235 atoms): 754 to 1,261 s each on 16 vCPUs (Intel Xeon).", "r²SCAN relaxation of the stack in our DFT code, 10 runs (235 atoms): 223 to 607 s each on 16 vCPUs (Intel Xeon)."]}